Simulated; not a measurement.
{"formula": "Cs2Pb3", "space_group": "C2/c", "property": "orbital make-up of the electronic states", "method": {"name": "r²SCAN, with Löwdin's projections of the states", "program": "our DFT code", "known_error": "In our tests on 61 crystals, our DFT code and VASP agreed within 0.05 eV on a centre and 1 point on a share nine times in ten, but another choice of orbitals often changes a share by 10 to 60% of itself, and typically moves a centre by 0.1 eV, or by 0.3 for an early metal's d and 0.7 for a metal's p."}, "notes": ["Our DFT code projects the states on free atoms' orbitals, made orthogonal by Löwdin's method, and our own script averages over energy, so counts and shares are approximate.", "A shell's centre is the mean energy of the middle 80% of its filled states, over all its element's atoms, and its marks are the means around their 10% and 90% points. Its count includes its share of the bonds, so a formally empty shell has one too.", "Energies are from the valence-band top, and states are counted down to −17 eV. A shell may have gaps between its marks, so its centre is a mean and needn't be a level. Weight in a distant band can pull a mark far out, and the centre too.", "The shares of the highest filled and the lowest empty state are means over any states that are degenerate with them. Those within 0.3 eV can differ, since a flatter band nearby can outweigh that state.", "The rest of the states lies in shells that aren't named, such as most elements' outer s, or in no orbital, as between the atoms. Most metals' empty p shells aren't projected on, so their neighbours' counts and shares take in part of that weight.", "The empty d shell of Cs isn't projected on, so the other atoms' shares take in part of that weight.", "These states are calculated without spin–orbit coupling, which would split Cs 5p and Pb 6p.", "The remaining notes are on the crystal's structure and ground state.", "Without spin–orbit coupling, the gap in r²SCAN of a compound of Pb, Bi or Po can be far wider than the real one, as it is in PbTe and Bi₂Te₃."], "structure": {"cell": {"a": 14.138, "b": 8.193, "c": 8.411, "beta": 108.42}, "sites": [["Cs", "8f", 0.1714, 0.0897, 0.1633], ["Pb", "4e", 0, 0.7221, 0.25], ["Pb", "8f", 0.0813, 0.4053, 0.4363]], "relaxed_in": "r²SCAN", "starting_structure": "a calculated one from the Alexandria database"}, "values": {"filled_shells": {"Cs 5p": {"electrons_per_atom": 5.9, "centre_eV": -10.37, "lower_mark_eV": -10.7, "upper_mark_eV": -10.1}, "Pb 6s": {"electrons_per_atom": 1.7, "centre_eV": -8.24, "lower_mark_eV": -10.7, "upper_mark_eV": -5.7}, "Pb 6p": {"electrons_per_atom": 2.7, "centre_eV": -1.83, "lower_mark_eV": -6.7, "upper_mark_eV": -0.6}}, "shares_within_0.3_eV_of_the_valence_band_top_percent": {"Pb 6p": 84, "Pb 6s": 6, "the rest": 9}, "shares_within_0.3_eV_of_the_conduction_band_bottom_percent": {"Pb 6p": 82, "Pb 6s": 4, "the rest": 15}, "shares_of_the_highest_filled_state_percent": {"Pb 6p": 87, "Pb 6s": 7, "the rest": 6}, "shares_of_the_lowest_empty_state_percent": {"Pb 6p": 83, "Pb 6s": 2, "the rest": 15}}, "ground_state": {"method": "r²SCAN", "program": "our DFT code", "energy_above_hull_meV_per_atom": 40, "magnetic_order": "none"}, "notes_on_the_results": {"notes": ["The highest energy at which Cs 5p holds most of the states is −9.91 eV, with no empty range between that and the next filled states."]}, "run_times": {"this_property": ["Our DFT code, r²SCAN single point with density of states (10 atoms, 100 k-points, 448-point k-mesh for the density of states): 28 s on 16 vCPUs (AMD EPYC)."]}}